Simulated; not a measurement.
{"formula": "CaYPuO6", "space_group": "P-31c", "property": "Bader charges", "method": {"name": "r²SCAN+U (U = 1 eV on Pu), with Bader's analysis of the density", "program": "our DFT code", "known_error": "In our tests on over 100 crystals, our DFT code's and VASP's mean charges of an element differed by 0.01 e in the median, and by about 0.3 e at most, in perchlorates, where our DFT code's match a calculation with all the electrons."}, "notes": ["A Bader charge is not an oxidation state: in a salt it's usually smaller, and in an alloy it also counts how the atoms share the space.", "Our own script averages the atoms' charges, and gives any maximum of the density on a bond between two like atoms of a non-metal or metalloid to those atoms.", "The values leave out spin–orbit coupling.", "The remaining notes are on the crystal's structure and ground state.", "With spin–orbit coupling a gap in r²SCAN+U is usually too narrow, so it needn't be nearer the real one than the gap without.", "r²SCAN+U can choose the wrong magnetic order, or give one to a crystal that really has none."], "caution": "The crystal's structure or ground state is in some doubt; see the notes after the results.", "values": {"mean_charges_e": {"Ca": 1.67, "Y": 2.24, "Pu": 2.74, "O": -1.11}, "mean_basin_volumes_Å3": {"Ca": 12.8, "Y": 12.9, "Pu": 13.1, "O": 15.7}}, "structure": {"cell": {"a": 5.724, "c": 9.383}, "sites": [["Ca", "2b", 0, 0, 0], ["Y", "2c", "1/3", "2/3", 0.25], ["Pu", "2d", "2/3", "1/3", 0.25], ["O", "12i", 0.034, 0.3748, 0.6362]], "relaxed_in": "r²SCAN+U (U = 1 eV on Pu)", "starting_structure": "a calculated one from the Alexandria database"}, "ground_state": {"method": "r²SCAN+U", "program": "our DFT code", "energy_above_hull_meV_per_atom": 111, "magnetic_order": "ferromagnetic", "kind_of_order_is_decided_in_this_method": false}, "notes_on_the_results": {"notes": ["The remaining notes are on the crystal's structure and ground state.", "The ground state's moments on plutonium are the spins alone, without the orbital moments that spin–orbit coupling brings. The real moments on plutonium, and their order, may be quite different, or they may vanish.", "The magnetic order is undecided, since the lowest states are too close to rank with confidence.", "The gap depends on the order: in r²SCAN+U and on the same k-points, another state, with opposed spins and no net moment, has a gap that is 0.06 eV wider."]}, "run_times": {"this_property": ["Our DFT code, r²SCAN+U single point with Bader charges (18 atoms, 196 k-points, spin-polarised): 34 s on 16 vCPUs (Intel Xeon)."]}}